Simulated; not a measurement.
{"formula": "Ba2Sr4As3F2", "space_group": "I4/mmm", "property": "plasma frequency and Fermi velocity", "method": {"name": "r²SCAN+rVV10", "program": "The DFT code and BoltzTraP2 26.3.1", "known_error": "In our tests on 28 metals, its plasma frequencies missed the measured ones by 13% in the median and were mostly too high, most of all in the magnets Fe and FeSn, at 1.7 and 2.6 times the measured."}, "notes": ["BoltzTraP2 interpolated the bands from 456 irreducible k-points. The sums over the Fermi surface are at 300 K, without spin–orbit coupling. The plasma frequency is Drude's, unscreened. All electrons are taken to have one mean free path λ, which isn't calculated. Correlations that make electrons heavier are left out."], "structure": {"cell": {"a": 4.94, "c": 25.395}, "sites": [["Ba", "4e", 0, 0, 0.2958], ["Sr", "8g", 0, 0.5, 0.0785], ["As", "2a", 0, 0, 0], ["As", "4e", 0, 0, 0.1656], ["F", "4e", 0, 0, 0.4047]], "relaxed_in": "r²SCAN+rVV10", "starting_structure": "a calculated one from the Alexandria database"}, "values": {"plasma_frequency_eV": 1.92, "rms_fermi_velocity_1e5_m_per_s": 4.11, "resistivity_times_mean_free_path_1e-16_ohm_m2": 55.8, "lowest_plasma_frequency_eV": 0.32, "highest_plasma_frequency_eV": 2.34, "resistivity_times_mean_free_path_along_best_axis_1e-16_ohm_m2": 37.6, "resistivity_times_mean_free_path_along_worst_axis_1e-16_ohm_m2": null}, "ground_state": {"method": "r²SCAN+rVV10", "program": "dft", "energy_above_hull_meV_per_atom": 50, "magnetic_order": "none"}, "notes_on_the_results": {"notes": ["The plasma frequency is 2.34 eV in the ab plane and 0.32 along c, with a root mean square of 1.92. On their own k-mesh, these sums have 0.23 states per eV and atom at the Fermi level.", "The resistivity times λ is 37.6 × 10⁻¹⁶ Ω m² in the ab plane and 1900 along c, with a harmonic mean of 55.8. A product of over 999 isn't given as a value, since it is only rough, and the k-mesh's noise can make it far too low."]}, "run_times": {"this_property": ["r²SCAN+rVV10 single point with band energies, 7 runs (11 atoms, 144 k-points): from 8 s (bands at 35 k-points) to 40 s (bands at 456 k-points) on 16 vCPUs (AMD EPYC), summing to 3.0 min.", "BoltzTraP2, band interpolation and Boltzmann transport, 4 runs (11 atoms, 6 bands): from 2 s (72 irreducible k-points) to 4 s (456 irreducible k-points) on 4 vCPUs (AMD EPYC), summing to 12 s.", "Together these used 49 vCPU-minutes."]}}